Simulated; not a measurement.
{"subject": "2H-MoTe₂ with Nb on 12.5% of the Mo sites (1.6×10²¹ cm⁻³)", "series": ["Dopants on 12.5% of the Mo sites of 2H-MoTe₂ (1.6×10²¹ cm⁻³)", "Nb on Mo in 2H-MoTe₂"], "host": {"name": "2H-MoTe₂", "space_group": "P6_3/mmc", "conventional_vectors_ang": {"a": [3.542, 0.0, 0.0], "b": [-1.771, 3.068, 0.0], "c": [0.0, 0.0, 14.181]}, "about": "Its lattice was relaxed beforehand in our DFT code, with r²SCAN+rVV10. It's the bulk layered crystal, and not a monolayer. Where the cell has several layers, only one holds a dopant.", "conduction_edge_at": "0.58 of the way from Γ to K", "valence_edge_at": "Γ"}, "cell": {"about": "One neutral dopant in a periodic cell with the undoped lattice, so the dopants form an ordered array, all of them substitutional, with no pairs, clusters or compensating defects. It doesn't show whether so much can be dissolved, or how much of it would be active in a real sample. In particular, one neutral dopant can't form a negative DX centre by taking another's electron.", "formula": "Mo7Te16Nb", "nearest_dopants_apart_ang": 7.1, "vectors_ang": [[3.542, -6.135, 0.0], [-3.542, -6.135, 0.0], [0.0, 0.0, -14.181]]}, "structure": {"method": "r²SCAN+rVV10 in VASP 6.6.1 (our patched build), on a k-mesh of 4×4×4, shifted off Γ, with our own optimiser. PBEsol first relaxed 6 starts with no symmetry in a cell of 72 atoms: the dopant on its site, with its neighbours moved out or in, with a bond broken in either of two ways, and shaken. r²SCAN+rVV10 then relaxed the lowest few there, each with the symmetry that it nearly had, and the best once more with no symmetry and a bond stretched. The lowest, and up to three others that might be lower at this concentration, were then relaxed in this cell. A form with less symmetry is taken only if it's lower by about 0.03 eV. In r²SCAN+rVV10, a dopant whose valence differs from the replaced atom's began with a moment, and unless one is given lost it, or was lower without it. A hybrid's own relaxation, which wasn't run, might trap a carrier that this leaves free.", "site": "Mo site, beside 6 Te", "point_group": "-6m2", "keeps_the_site's_symmetry": true, "dopant's_move_ang": 0.0, "bonds_ang": ["Te 2.761", "Te 2.761", "Te 2.761", "Te 2.761", "Te 2.761", "Te 2.761"], "the_replaced_atom's_bonds_ang": ["Te 2.722", "Te 2.722", "Te 2.722", "Te 2.722", "Te 2.722", "Te 2.722"], "atoms_near_the_dopant_ang": ["Nb 0.000 0.000 0.000", "Te 0.000 2.069 -1.829", "Te -1.792 -1.035 -1.829", "Te 1.792 -1.035 -1.829", "Te 0.000 2.069 1.829", "Te -1.792 -1.035 1.829", "Te 1.792 -1.035 1.829"]}, "lattice_strain": {"method": "r²SCAN+rVV10 in VASP 6.6.1 (our patched build): the doped cell's stress, less the undoped cell's and corrected for the plane waves' cutoff and the forces left on its atoms, over the host's stiffness. This is the strain that would free the cell, to first order, averaged over the dopant's orientations. It includes the free carriers' own effect. The bands below are at the undoped lattice, and the gap's further change is the undoped host's under this strain, in r²SCAN+rVV10.", "known_error": "Against measured lattices, for 17 dopants in Si, Ge, diamond, GaAs, GaSb and two oxides, the median error in the strain over the dopants' density was 0.25 Å³, or 9%, with every sign right, which passed our check. In those oxides, Nb's in SrTiO₃ was 1% too large, and Sn's in In₂O₃ 37% too small. It has no layered host. ", "mean_linear_strain_percent": 0.099, "by_axis_percent": {"across c": 0.662, "along c": -1.026}, "linear_strain_over_the_dopants'_density_ang3": 0.61, "gap's_further_change_eV": -0.071}, "bands": {"method": "Each method is a self-consistent run in VASP 6.6.1 (our patched build) on the structure above, with a Gaussian smearing of 0.08 eV and no spin–orbit coupling. Our own script unfolds its orbitals by projecting them on the host's Bloch states. A doped cell's band edge is where most of the weight of the host's edge state has gone, so the dopant's own states may lie in the gap beyond it. Where the dopant splits degenerate states, an edge or valley is the mean of those that fold onto one k-point of the cell. Changes are from the same cell with no dopant, and an edge's own shift is against the mean potential at the cores of the host's atoms beyond the dopant's neighbours. A share on an atom is that of the weight within all the atoms' spheres. Carriers count as free where over half of their orbital (or 35%, if that gives a whole number of them) lies on the host's few states nearest the edge, or nearly all on its nearest dozen, and the edge itself holds some. Two filled orbitals that share one such state evenly count as one. The plane waves reach 330 eV, with the PAW files Mo_sv, Nb_sv and Te_GW. The undoped host's Fermi surface for that many carriers comes from fine k-meshes of its primitive cell, in the same method, at 0 K, and gives the rigid bands' values. The unfolded band's shift and slope at 4 pairs of k-points then give the values with the dopant, and those with the same carriers in a uniform background in its place. Those points lie away from the array's Bragg planes, on HSE06's surface for the nearest of 0.5, 1, 2 or 3 carriers in the cell. An ordered array also slows an orbital just by mixing in the host's states that it folds nearby, as a random alloy wouldn't. So the slope is divided by that which the same mixture of up to 14 of the nearest would have in the rigid bands. The Fermi level and the edges keep the array's repulsion between those states, except among nearly level ones, whose mean is taken. The optical mass is ne²/ε₀ωp², with ωp unscreened, so a measured plasma edge lies lower by about √ε∞. It has no enhancement by phonons. None of these functionals has the carriers' dynamical screening, which narrows a real doped crystal's gap, and only the hybrid has part of their exchange. The absorption edge is the lowest vertical transition that the carriers don't block, whether or not it's allowed, with no excitons or band tails. The band that holds no carriers is taken to shift as its edge does. Levels are from the doped cell's valence edge, and their ranges are over the k-points that were run. The dopant's own are the states with over a quarter of their weight on it, within the energies that were looked at.", "known_error": "The masses missed our check against measured plasma energies: for 10 pairs of host and dopant, HSE06's median error was 32%, and the meta-GGAs' 19 to 34%. In HSE06, Mo in In₂O₃ got no mass, and counts as a miss. P in Ge was within 1%, Sn in In₂O₃ about 10% too light, C in GaAs 45% too heavy, and Nb in SrTiO₃ 65% too light. Two labs' masses for Al in ZnO themselves differ by a factor of 1.8. The rise of the absorption edge, or of the Fermi level over the valence edge, missed our check: for 10 donors in oxides and GaN, HSE06's was always above the measured one, by a median of 0.24 eV, or 82%, and the meta-GGAs' by 0.23 to 0.29 eV. It had the right order in 39 of the 41 pairs of one lab's samples that differ by over 0.05 eV. The gap's narrowing by carriers missed our check: for Si in β-Ga₂O₃ and Zn in GaAs, HSE06 gave only about 12% of that inferred from measurements, and the meta-GGAs about 5%. In our tests on F in ZnO and Al in Si, a cutoff of 620 eV with finer grids moved the meta-GGAs' change of gap, Fermi level and mass by at most 1%. For Al in 54 atoms of Si, a finer k-mesh moved HSE06's by 3%, 1% and under 1%. The array's shape matters. For 147 dopants in two shapes of cell, scaled to one concentration, r²SCAN's change of gap differed by a median of 0.012 eV (28% of it), and for one in ten by over 0.04 eV, or more than its own size. Between two shapes of cell, for 120 donors and acceptors in r²SCAN, the dopant's effect on the Fermi level differed by a median of 0.006 eV (2% of its depth), and for one in ten by over 0.04 eV (9%). Its effect on the mass differed by under 4% of the mass for nine in ten. ", "HSE06, a screened hybrid": {"k_mesh": "3×3×3, through Γ", "spin": "It was started with a moment, and the array's moments are all parallel. An edge's level is the two spins' mean.", "outcome": "Each dopant gives 1 free hole to the host's valence band, or 1.6×10²¹ cm⁻³.", "moment_bohr_magnetons": {"in_the_dopant's_sphere": 0.01, "in_its_neighbours'": 0.01}, "undoped_gap_eV": 1.181, "gap_change_eV": -0.09, "conduction_edge": {"shift_eV": 0.081, "weight_kept_percent": 95, "on_the_dopant_percent": 3.8, "minority_spin_over_majority_eV": 0.026}, "valence_edge": {"shift_eV": 0.17, "weight_kept_percent": 94, "on_the_dopant_percent": 8.1, "minority_spin_over_majority_eV": 0.057}, "next_valleys": [{"band": "conduction", "at": "K", "from_the_edge_when_undoped_eV": 0.175, "change_eV": 0.026}, {"band": "valence", "at": "K", "from_the_edge_when_undoped_eV": 0.054, "change_eV": -0.081}], "free_holes": {"with_the_dopant": {"optical_mass_in_electron_masses": 1.27, "unscreened_plasma_energy_eV": 1.33}, "undoped_in_a_uniform_background": {"gap_change_eV": -0.039, "fermi_level_below_the_valence_edge_eV": 0.252, "optical_mass_in_electron_masses": 1.22, "unscreened_plasma_energy_eV": 1.36}, "undoped_with_rigid_bands": {"fermi_level_below_the_valence_edge_eV": 0.238, "optical_mass_in_electron_masses": 1.28, "optical_mass_by_axis": {"across c": 1.03, "along c": 2.46}, "unscreened_plasma_energy_eV": 1.32, "states_at_the_fermi_level_per_eV_cm3": 1.8e+22}}, "band_at_the_fermi_surface": {"slope_over_the_undoped_band's": 1.02, "at_each_pair_of_k_points": [1.04, 1.04, 0.99], "with_only_the_seven_nearest_put_down_to_the_array": 1.01, "with_the_array's_own_slowing": 0.94, "weight_kept_percent": 73, "on_the_dopant_percent": 10.0, "mostly_in_its_shell": "d", "on_the_replaced_atom_when_undoped_percent": 9.9}, "notes": ["At some of the sampled k-points the unfolded band isn't well defined, and the values rest on the others.", "It's given no Fermi level with the dopant, since in such layered cells the sampled k-points often disagree with the cell's own k-mesh. Its mass rests on the same points, and so is uncertain.", "The mass with the dopant is rough, and may change much with the cell, since the band keeps only 67% of its weight at the sampled k-points."]}, "r²SCAN, a meta-GGA": {"k_mesh": "6×6×6, shifted off Γ", "spin": "It was started with a moment, and lost it.", "outcome": "Each dopant gives 1 free hole to the host's valence band, or 1.6×10²¹ cm⁻³.", "undoped_gap_eV": 0.878, "gap_change_eV": -0.058, "conduction_edge": {"shift_eV": 0.08, "weight_kept_percent": 94, "on_the_dopant_percent": 3.7}, "valence_edge": {"shift_eV": 0.138, "weight_kept_percent": 94, "on_the_dopant_percent": 8.6}, "next_valleys": [{"band": "conduction", "at": "K", "from_the_edge_when_undoped_eV": 0.139, "change_eV": 0.031}, {"band": "valence", "at": "K", "from_the_edge_when_undoped_eV": 0.071, "change_eV": -0.047}], "free_holes": {"with_the_dopant": {"optical_mass_in_electron_masses": 1.56, "unscreened_plasma_energy_eV": 1.2}, "undoped_in_a_uniform_background": {"gap_change_eV": 0.011, "fermi_level_below_the_valence_edge_eV": 0.228, "optical_mass_in_electron_masses": 1.43, "unscreened_plasma_energy_eV": 1.25}, "undoped_with_rigid_bands": {"fermi_level_below_the_valence_edge_eV": 0.226, "optical_mass_in_electron_masses": 1.41, "optical_mass_by_axis": {"across c": 1.14, "along c": 2.76}, "unscreened_plasma_energy_eV": 1.26, "states_at_the_fermi_level_per_eV_cm3": 2.1e+22}, "rigid_bands'_change_with_spin_orbit_coupling": {"fermi_level's_depth_eV": -0.008, "optical_mass_percent": 11}}, "band_at_the_fermi_surface": {"slope_over_the_undoped_band's": 0.9, "at_each_pair_of_k_points": [0.91, 0.91, 0.89], "with_only_the_seven_nearest_put_down_to_the_array": 0.9, "with_the_array's_own_slowing": 0.84, "weight_kept_percent": 72, "on_the_dopant_percent": 11.0, "mostly_in_its_shell": "d", "on_the_replaced_atom_when_undoped_percent": 10.0}, "notes": ["At some of the sampled k-points the unfolded band isn't well defined, and the values rest on the others.", "It's given no Fermi level with the dopant, since in such layered cells the sampled k-points often disagree with the cell's own k-mesh. Its mass rests on the same points, and so is uncertain.", "It may also have a state with a moment, as another method does. Their energies weren't compared."]}, "TASK, a meta-GGA made for band gaps": {"k_mesh": "6×6×6, shifted off Γ", "spin": "It was started with a moment, and the array's moments are all parallel. An edge's level is the two spins' mean.", "outcome": "Each dopant gives 1 free hole to the host's valence band, or 1.6×10²¹ cm⁻³.", "moment_bohr_magnetons": {"cell": 0.43, "in_the_dopant's_sphere": 0.04, "in_its_neighbours'": -0.04}, "undoped_gap_eV": 1.085, "gap_change_eV": -0.072, "conduction_edge": {"shift_eV": 0.076, "weight_kept_percent": 93, "on_the_dopant_percent": 2.5, "minority_spin_over_majority_eV": 0.033}, "valence_edge": {"shift_eV": 0.148, "weight_kept_percent": 93, "on_the_dopant_percent": 9.1, "minority_spin_over_majority_eV": 0.067}, "next_valleys": [{"band": "conduction", "at": "K", "from_the_edge_when_undoped_eV": 0.027, "change_eV": 0.038}, {"band": "valence", "at": "K", "from_the_edge_when_undoped_eV": 0.038, "change_eV": -0.042}], "free_holes": {"with_the_dopant": {"optical_mass_in_electron_masses": 1.45, "unscreened_plasma_energy_eV": 1.24}, "undoped_in_a_uniform_background": {"gap_change_eV": 0.007, "fermi_level_below_the_valence_edge_eV": 0.234, "absorption_edge's_rise_eV": 0.208, "optical_mass_in_electron_masses": 1.28, "unscreened_plasma_energy_eV": 1.32}, "undoped_with_rigid_bands": {"fermi_level_below_the_valence_edge_eV": 0.224, "absorption_edge's_rise_eV": 0.19, "optical_mass_in_electron_masses": 1.26, "optical_mass_by_axis": {"across c": 1.0, "along c": 2.51}, "unscreened_plasma_energy_eV": 1.33, "states_at_the_fermi_level_per_eV_cm3": 1.6e+22}}, "band_at_the_fermi_surface": {"slope_over_the_undoped_band's": 0.92, "at_each_pair_of_k_points": [0.93, 0.93, 0.91], "with_only_the_seven_nearest_put_down_to_the_array": 0.91, "with_the_array's_own_slowing": 0.86, "weight_kept_percent": 71, "on_the_dopant_percent": 11.0, "mostly_in_its_shell": "d", "on_the_replaced_atom_when_undoped_percent": 10.0}, "dopant's_own_levels": [{"shell": "d", "lies": "in the conduction band", "spin": "majority", "mean_eV": 2.31, "range_eV": [2.05, 2.55], "filled_percent": 0, "on_the_dopant_percent": 40}], "energies_looked_at_eV": [-1.2, 2.3], "notes": ["At some of the sampled k-points the unfolded band isn't well defined, and the values rest on the others.", "It's given no Fermi level with the dopant, since in such layered cells the sampled k-points often disagree with the cell's own k-mesh. Its mass rests on the same points, and so is uncertain.", "The mass with the dopant is rough, and may change much with the cell, since the band keeps only 66% of its weight at the sampled k-points.", "It's given no absorption edge with the dopant, since the conduction band wasn't followed at that transition's k-point."]}, "LAK, a meta-GGA made for gaps and bonding": {"k_mesh": "6×6×6, shifted off Γ", "spin": "It was started with a moment, and the array's moments are all parallel. An edge's level is the two spins' mean.", "outcome": "Each dopant gives 1 free hole to the host's valence band, or 1.6×10²¹ cm⁻³.", "moment_bohr_magnetons": {"cell": 0.56, "in_the_dopant's_sphere": 0.04, "in_its_neighbours'": -0.01}, "undoped_gap_eV": 0.942, "gap_change_eV": -0.061, "conduction_edge": {"shift_eV": 0.078, "weight_kept_percent": 94, "on_the_dopant_percent": 3.7, "minority_spin_over_majority_eV": 0.038}, "valence_edge": {"shift_eV": 0.139, "weight_kept_percent": 94, "on_the_dopant_percent": 8.3, "minority_spin_over_majority_eV": 0.097}, "next_valleys": [{"band": "conduction", "at": "K", "from_the_edge_when_undoped_eV": 0.171, "change_eV": 0.029}, {"band": "valence", "at": "K", "from_the_edge_when_undoped_eV": 0.025, "change_eV": -0.034}], "free_holes": {"with_the_dopant": {"optical_mass_in_electron_masses": 1.57, "unscreened_plasma_energy_eV": 1.2}, "undoped_in_a_uniform_background": {"gap_change_eV": -0.002, "fermi_level_below_the_valence_edge_eV": 0.226, "optical_mass_in_electron_masses": 1.39, "unscreened_plasma_energy_eV": 1.27}, "undoped_with_rigid_bands": {"fermi_level_below_the_valence_edge_eV": 0.211, "optical_mass_in_electron_masses": 1.37, "optical_mass_by_axis": {"across c": 1.11, "along c": 2.56}, "unscreened_plasma_energy_eV": 1.28, "states_at_the_fermi_level_per_eV_cm3": 1.7e+22}}, "band_at_the_fermi_surface": {"slope_over_the_undoped_band's": 0.92, "at_each_pair_of_k_points": [0.93, 0.93, 0.9], "with_only_the_seven_nearest_put_down_to_the_array": 0.91, "with_the_array's_own_slowing": 0.86, "weight_kept_percent": 75, "on_the_dopant_percent": 11.0, "mostly_in_its_shell": "d", "on_the_replaced_atom_when_undoped_percent": 10.0}, "notes": ["At some of the sampled k-points the unfolded band isn't well defined, and the values rest on the others.", "It's given no Fermi level with the dopant, since the sampled k-points put it 0.11 eV into the band, but the cell's own k-mesh 0.16 eV.", "The mass with the dopant is rough, and may change much with the cell, since the band keeps only 68% of its weight at the sampled k-points."]}}, "run_times": ["PBEsol relaxation of a doped cell in VASP, 7 runs (72 atoms): 645 to 2,196 s each on 16 vCPUs (AMD EPYC, Intel Xeon).", "r²SCAN+rVV10 relaxation of a doped cell in VASP, 2 runs (72 atoms): 1,796 to 5,200 s each on 32 vCPUs (AMD EPYC).", "r²SCAN+rVV10 relaxation of a doped cell in VASP, 2 runs (24 atoms): 484 to 984 s each on 16 vCPUs (AMD EPYC, Intel Xeon).", "r²SCAN bands of the doped cell in VASP, 2 runs (24 atoms): 721 to 867 s each on 16 vCPUs (AMD EPYC, Intel Xeon).", "r²SCAN+rVV10 stress of the doped cell in VASP (24 atoms): 1,486 s on 16 vCPUs (AMD EPYC).", "r²SCAN+rVV10 stress of the undoped cell in VASP (24 atoms): 532 s on 16 vCPUs (AMD EPYC).", "r²SCAN bands of the undoped cell in VASP (24 atoms): 347 s on 16 vCPUs (AMD EPYC).", "r²SCAN bands of the undoped cell with carriers in a uniform background in VASP (24 atoms): 326 s on 16 vCPUs (Intel Xeon).", "TASK bands of the doped cell in VASP (24 atoms): 720 s on 16 vCPUs (AMD EPYC).", "TASK bands of the undoped cell in VASP (24 atoms): 310 s on 16 vCPUs (Intel Xeon).", "TASK bands of the undoped cell with carriers in a uniform background in VASP (24 atoms): 365 s on 16 vCPUs (Intel Xeon).", "LAK bands of the doped cell in VASP (24 atoms): 865 s on 16 vCPUs (AMD EPYC).", "LAK bands of the undoped cell in VASP (24 atoms): 330 s on 16 vCPUs (Intel Xeon).", "LAK bands of the undoped cell with carriers in a uniform background in VASP (24 atoms): 311 s on 16 vCPUs (Intel Xeon).", "HSE06 bands of the doped cell in VASP (24 atoms): 4,020 s on 32 vCPUs (Intel Xeon).", "HSE06 bands of the undoped cell in VASP (24 atoms): 2,452 s on 32 vCPUs (AMD EPYC).", "HSE06 bands of the undoped cell with carriers in a uniform background in VASP (24 atoms): 2,208 s on 32 vCPUs (AMD EPYC)."]}